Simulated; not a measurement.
{"material": "amorphous Ga₂O₃ on monolayer MoSe₂", "family": "amorphous insulators on monolayer channels", "design": {"channel": "MoSe2", "host": "Ga", "guest": null, "share": 0.3, "nitrogen": 0}, "what": "band alignment of amorphous Ga₂O₃ and monolayer MoSe₂, as the mean of 15 stacks", "method": "A stack is periodic, with one perfect trigonal prismatic sheet of 12 formula units between the two faces of a film of the insulator. The film was melted and quenched alone by the learned potential PET-MAD, with every mass set to 25 u, and four hydrogens on each face, which extra anions balance (two H₂O in an oxide). Restraints kept it within 21 Å, the anions apart, and each hydrogen on an anion near its face. That potential, with D3's dispersion, laid the sheet on the film and set the stack's height. Then r²SCAN+rVV10 relaxed its atoms for up to about eight steps at Γ, and r²SCAN at one other k-point lined up the sheet and the film's middle by the potentials at their atoms. The insulator's edges are medians over 6 cells of the glass alone, which PET-MAD quenched and r²SCAN relaxed. They are from PBE0 with 1/ε∞ of exact exchange, in one snapshot of PET-MAD's zero-point and 300 K vibrations. The sheet is cut from the 2H crystal, as r²SCAN+rVV10 relaxes that. Its edges are the free sheet's in HSE06, each moved as spin–orbit coupling moves r²SCAN's. The code is our DFT code, but for the crystal, the spin–orbit shifts and the glass's ε∞, which are VASP's. The optical permittivity is from r²SCAN in VASP.", "check_against_measurements": {"summary": "This method failed its check, against 20 barriers for holes by photoemission on MoS₂ and WS₂ of one or more layers. A change of insulator was 1.31 eV off (root mean square), where 0.5 was allowed and predicting no change gives 1.28. The values were 1.0 eV off, and the worst, one each of TiO₂ and ZnO, 2.5 eV. Three changes of channel on silica were 0.95 eV off, against 0.57. Six conduction edges by internal photoemission were from 0.4 eV too low to 1.4 eV too high. These figures are from before hydrogen was tethered to the anions in the melt. The channel's gap, which the barrier for electrons subtracts, is unchecked, as are the density, the permittivity and the bonds.", "properties": {}}, "caveats": ["The barriers rest on the dipoles of the film's faces, which the potential and the assumed amount of hydrogen set, and the standard errors leave that out. The potential feels no long-range field, and nothing keeps a film unpolarised. So a stack's barriers are for the film's middle, between faces whose own can differ by 2 eV. An insulator that is grown on a sheet may meet it quite differently, and its screening of the sheet's gap isn't included.", "A stack has a gap if r²SCAN gives it over 0.3 eV at its one k-point. The others are averaged in, and the mean is unsound if they are the majority.", "By our own rule, a cell is partly crystallised if its cations' strongest Bragg peak is over half a perfect crystal's. Glassy ones have 0.15 to 0.4 of it, and some lie between.", "The hybrid's gaps of these glasses can miss those of real films by about 2 eV either way. Silica's is 9.9 eV against a measured 8.9 (Afanas'ev and Stesmans, 2000).", "The quick quench leaves defects in some films, such as molecules of water, or silicon with under four anions."], "percent_of_stacks_with_a_gap": 100.0, "channel_gap_ev": 1.799, "values": {"electron_barrier_ev": -0.38, "hole_barrier_ev": 3.267, "insulator_gap_ev": 4.686, "density_g_cm3": 4.987, "optical_permittivity": 3.396}, "standard_errors_of_sampling": {"electron_barrier_ev": 0.116, "hole_barrier_ev": 0.101, "insulator_gap_ev": 0.081, "density_g_cm3": 0.094, "optical_permittivity": 0.054}, "standard_deviation_between_stacks_ev": 0.38, "with_the_glass_edges_from": {"r2scan": {"electron_barrier_ev": -1.138, "hole_barrier_ev": 1.911}, "hse06": {"electron_barrier_ev": -0.787, "hole_barrier_ev": 2.716}, "dielectric_dependent_pbe0_at_rest": {"electron_barrier_ev": -0.309, "hole_barrier_ev": 3.42}}, "partly_crystallised_but_counted_with_the_rest": {"stacks": "0 of 15", "cells_of_the_glass": "0 of 6"}, "estimate_for_four_sheets": {"how": "No such stack was calculated. Four free sheets' edges are placed by the potentials at their outermost sheet's atoms, in the monolayer's line-up. They are from a 6×6 k-mesh, which can widen the gap by about 0.1 eV.", "electron_barrier_ev": -0.341, "hole_barrier_ev": 3.488, "channel_gap_ev": 1.539}, "definitions": "The barrier for holes is the channel's valence edge less the insulator's, and that for electrons is the insulator's conduction edge less the channel's. By our own rule, the glass's valence edge passes over one filled level for every 20 anions, which in oxides usually puts it 0.2 to 0.7 eV under the highest, and with nitrogen can put it further. Its conduction edge passes over up to as many empty levels that are spread over fewer than ten atoms.", "run_times": ["r²SCAN and HSE06 on the channel in our DFT code, 2 runs (3 to 12 atoms): 10 to 58 s each on 16 vCPUs (AMD EPYC).", "melt, quench and vibrations of the glass with PET-MAD, 6 runs (125 atoms): 2,142 to 2,286 s each on 4 vCPUs (AMD EPYC).", "r²SCAN relaxation of the glass in our DFT code, 6 runs (125 atoms): 135 to 645 s each on 16 vCPUs (AMD EPYC, Intel Xeon).", "levels of the glass in our DFT code, once with HSE06 and twice with dielectric-dependent PBE0, 6 runs (125 atoms): 434 to 827 s each on 16 vCPUs (AMD EPYC).", "melt and quench of the film with PET-MAD, 16 runs (157 atoms): 2,646 to 3,785 s each on 4 vCPUs (AMD EPYC).", "relaxation of the sheet on the film with PET-MAD and D3, 16 runs (193 atoms): 427 to 853 s each on 4 vCPUs (AMD EPYC, Intel Xeon).", "r²SCAN+rVV10 relaxation of the stack in our DFT code, 15 runs (193 atoms): 81 to 171 s each on 16 vCPUs (AMD EPYC, Intel Xeon).", "r²SCAN+rVV10 relaxation of the stack in our DFT code, with no result as it stopped with an error, 2 runs: 254 to 719 s each on 16 vCPUs (AMD EPYC, Intel Xeon)."]}